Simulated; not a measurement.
{"formula": "Y2IrCu3Ga4", "space_group": "P-4m2", "property": "orbital make-up of the electronic states", "method": {"name": "r²SCAN, with Löwdin's projections of the states", "program": "our DFT code", "known_error": "In our tests on 61 crystals, our DFT code and VASP agreed within 0.05 eV on a centre and 1 point on a share nine times in ten, but another choice of orbitals often changes a share by 10 to 60% of itself, and typically moves a centre by 0.1 eV, or by 0.3 for an early metal's d and 0.7 for a metal's p."}, "notes": ["Our DFT code projects the states on free atoms' orbitals, made orthogonal by Löwdin's method, and our own script averages over energy, so counts and shares are approximate.", "A shell's centre is the mean energy of the middle 80% of its filled states, over all its element's atoms, and its marks are the means around their 10% and 90% points. Its count includes its share of the bonds, so a formally empty shell has one too.", "Energies are from the Fermi level, and states are counted down to −12 eV, or −17 for Y 4d, Ga 4s and Ga 4p. A shell may have gaps between its marks, so its centre is a mean and needn't be a level. Weight in a distant band can pull a mark far out, and the centre too.", "Densities of states are of both spins, and are converged to about 5%, except beside narrow peaks and in dips. Those at the Fermi level are averaged over about 0.1 eV, so beside a steep edge they take in its tail.", "The rest of the states lies in shells that aren't named, such as most elements' outer s, or in no orbital, as between the atoms. Most metals' empty p shells aren't projected on, so their neighbours' counts and shares take in part of that weight.", "The d shell of Y is wide enough to take in part of the neighbours' states, so its weight in the filled states and at the Fermi level can be too high.", "These states are calculated without spin–orbit coupling, which would split Ir 5d."], "structure": {"cell": {"a": 4.055, "c": 10.294}, "sites": [["Y", "2g", 0, 0.5, 0.2529], ["Ir", "1a", 0, 0, 0], ["Cu", "1b", 0.5, 0.5, 0], ["Cu", "2g", 0, 0.5, 0.6335], ["Ga", "1c", 0.5, 0.5, 0.5], ["Ga", "1d", 0, 0, 0.5], ["Ga", "2g", 0, 0.5, 0.8639]], "relaxed_in": "r²SCAN", "starting_structure": "a calculated one from the Alexandria database"}, "values": {"filled_shells": {"Y 4d": {"electrons_per_atom": 2.0, "centre_eV": -2.52, "lower_mark_eV": -6.9, "upper_mark_eV": -0.3}, "Ir 5d": {"electrons_per_atom": 8.1, "centre_eV": -2.82, "lower_mark_eV": -4.9, "upper_mark_eV": -1.2}, "Cu 3d": {"electrons_per_atom": 9.7, "centre_eV": -3.56, "lower_mark_eV": -4.4, "upper_mark_eV": -2.6}, "Ga 4s": {"electrons_per_atom": 1.2, "centre_eV": -6.91, "lower_mark_eV": -9.4, "upper_mark_eV": -2.2}, "Ga 4p": {"electrons_per_atom": 2.5, "centre_eV": -3.1, "lower_mark_eV": -6.8, "upper_mark_eV": -0.6}}, "states_at_the_fermi_level_per_eV_per_atom": 0.46, "mean_states_per_eV_per_atom_in_ranges_from_the_fermi_level": {"−1.5 to 0 eV": 0.49, "−0.3 to 0 eV": 0.42, "0 to 0.3 eV": 0.48, "0 to 1.5 eV": 0.39}, "shares_at_the_fermi_level_percent": {"Y 4d": 33, "Ga 4p": 31, "Ir 5d": 16, "Cu 3d": 9, "Ga 4s": 3, "the rest": 8}, "states_at_the_fermi_level_per_eV_per_atom_of_its_element": {"Y 4d": 0.76, "Ir 5d": 0.76, "Cu 3d": 0.13, "Ga 4s": 0.032, "Ga 4p": 0.36}}, "ground_state": {"method": "r²SCAN", "program": "our DFT code", "energy_above_hull_meV_per_atom": 30, "magnetic_order": "none"}, "notes_on_the_results": {"notes": ["Within 1.5 eV of the Fermi level the density of states, per eV and atom and averaged over about 0.1 eV, is highest (0.54) at −0.70 eV. Within 1.5 eV of the Fermi level it is lowest (0.28) at +1.35 eV."]}, "run_times": {"this_property": ["Our DFT code, r²SCAN single point with density of states (10 atoms, 324 k-points, 1,792-point k-mesh for the density of states): 37 s on 16 vCPUs (AMD EPYC)."]}}